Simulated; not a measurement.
{"formula": "In2Sn2O7", "space_group": "Fd-3m", "property": "Mössbauer parameters", "of": {"nucleus": "119Sn"}, "method": {"name": "r²SCAN", "program": "dft", "known_error": "In our tests its isomer shifts missed 27 measured ones by 0.12 mm/s on average, and its splittings were typically a quarter off, and too large for tin(II)."}, "notes": ["The parameters are for atoms at rest. Velocities are for the γ ray of 23.87 keV. The splitting has the sign of eQVzz, for the excited level's tabulated quadrupole moment Q of −132 mb (Stone, IAEA, INDC(NDS)-0833, 2021).", "The isomer shift is against CaSnO₃ or SnO₂, from the density at the nucleus by a straight line that is fitted to the measured shifts of 27 sites. How well it ranks similar crystals hasn't been tested.", "Spin–orbit coupling is left out, which can move the gradients at and beside In and Sn. In our tests it moved some heavy elements' by next to nothing, and Bi's in Bi₂Se₃ by over half.", "The remaining notes are on the crystal's structure and ground state.", "The gap of an oxide of Zn, Cd, In or tetravalent Sn in r²SCAN is often half the real one."], "structure": {"origin_choice": 2, "cell": {"a": 10.235}, "sites": [["In", "16c", 0, 0, 0], ["Sn", "16d", 0.5, 0.5, 0.5], ["O", "8a", 0.125, 0.125, 0.125], ["O", "48f", 0.4087, 0.125, 0.125]], "relaxed_in": "r²SCAN", "starting_structure": "a calculated one from the Alexandria database"}, "values": {"sites": {"Sn": {"isomer_shift_mm_per_s": 0.11, "quadrupole_splitting_mm_per_s": -0.92, "Vzz_1e21_V_per_m2": 11.1, "asymmetry": 0, "Vzz_axis": "along ⟨111⟩"}}}, "ground_state": {"method": "r²SCAN", "program": "dft", "energy_above_hull_meV_per_atom": 100, "magnetic_order": "none"}, "notes_on_the_results": {"notes": ["By Löwdin's projections, Sn's valence shell holds 0.80 s and 1.49 p electrons, of which the p orbital along the axis of Vzz holds 0.49 electrons, and the two across it 0.50 each on average. These counts move charge from anions to cations, so they compare only between sites with like neighbours, and to about 0.03 electron. In our tests an imbalance of under 0.2 electron followed the gradient poorly. In a few test crystals an s electron was worth about +3.6 mm/s of shift, and a p electron −0.4."]}, "run_times": {"this_property": ["r²SCAN single point with electric field gradients (22 atoms, 5×5×5 k-mesh): 7 s on 4 vCPUs (AMD EPYC).", "r²SCAN single point (22 atoms, 5×5×5 k-mesh): 9 s on 4 vCPUs (AMD EPYC).", "Together these used 64 vCPU-seconds."]}}